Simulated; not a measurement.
{"formula": "Ti5CoNi4", "space_group": "P4/mmm", "property": "relaxed structure and formation energy", "method": {"name": "r²SCAN", "program": "dft", "known_error": "On magnetic metals in our tests, it missed measured formation enthalpies by 0.08 eV per atom and volumes by 2% on average. Its competing phases and elements may have used any of our builds. Put on one zero, their energies agreed within 0.13 meV per atom in nine of ten, but about one magnetic run in fifty ended in another state."}, "notes": ["A learned potential took the relaxation's first steps, and DFT finished it. No distortion of lower symmetry was looked for, except any that an order of spins or orbitals brings, so the crystal may be unstable against one.", "The hull is built from a list of measured and predicted phases of these elements, in the same method. Most of those were relaxed by a learned potential and then loosely by DFT, which in a few left the potential's cell as it was.", "In our tests the cohesive energies of 22 transition metals missed by 0.4 eV per atom on average, and a compound carries its elements' errors in proportion.", "The states at the Fermi level are averaged over about 0.1 eV.", "A label such as Ti1 counts that element's sites, in the structure's order.", "The formation energy is relative to ω-Ti (lower in r²SCAN than its usual form), ferromagnetic fcc Co (lower in r²SCAN than its usual form) and ferromagnetic fcc Ni.", "Our list of phases has no other structure of this formula, so none was compared.", "r²SCAN puts the magnetic metals Cr, Fe and Co too low in energy beside many of their compounds, so one that has been made can seem unstable, most of all where that element is among its competing phases. In our tests, the formation energies of CoSb, Co₂P, Zr₂Co, HfCo₂, FeGe, FeSi and Cr₃Si lay about 0.1 to 0.2 eV per atom above measured ones, but those of Pt's alloys with Cr or Fe (CrPt₃, FePt, FePt₃ and Fe₃Pt) lay about as far below.", "r²SCAN can give a metal moments that are too large, or that the real one lacks, and can choose the wrong order."], "caution": "Some of these results are doubtful; see the notes after them.", "values": {"formation_energy_eV_per_atom": -0.347, "energy_above_hull_meV_per_atom": 55, "cohesive_energy_eV_per_atom": 5.02, "band_gap_eV": 0.0, "states_at_fermi_level_per_eV_per_atom": 0.87, "unenhanced_sommerfeld_coefficient_mJ_per_K2_per_mol_of_atoms": 2.06, "density_g_per_cm3": 6.59, "volume_Å3_per_atom": 13.43, "magnetic_order": "ferrimagnetic", "kind_of_order_is_decided_in_this_method": false, "net_moment_μB_per_formula_unit": 1.11, "dimensions_of_bonding": 3, "is_polar": false, "nearest_neighbours_Å": {"Ti–Ni": 2.51, "Ti–Co": 2.58}, "neighbours": {"Ti1": "8 Ni at 2.51 Å and 6 Ti (4 at 2.94 and 2 at 3.12 Å)", "Ti2": "8 Ni at 2.69 Å and 6 Ti (4 at 2.94, 1 at 3.11 and 1 at 3.12 Å)", "Ti3": "4 Ni at 2.51 Å, 4 Co at 2.58 Å and 6 Ti (4 at 2.94, 1 at 3.04 and 1 at 3.11 Å)", "Co": "8 Ti at 2.58 Å, 2 Ni at 2.92 Å and 4 Co at 2.94 Å", "Ni1": "8 Ti (4 at 2.51 and 4 at 2.69 Å) and 5 Ni (1 at 2.81 and 4 at 2.94 Å)", "Ni2": "8 Ti (4 at 2.51 and 4 at 2.69 Å), 1 Co at 2.92 Å and 4 Ni at 2.94 Å"}, "lowest_mixture_of_other_formulas": [{"formula": "TiNi", "space_group": "Cmcm", "share_of_atoms": 0.8, "formation_energy_eV_per_atom": -0.4, "structure_is_from": "the Materials Project"}, {"formula": "TiCo", "space_group": "Pm-3m", "share_of_atoms": 0.2, "formation_energy_eV_per_atom": -0.408, "structure_is_from": "the Materials Project"}], "energy_above_that_mixture_meV_per_atom": 55}, "structure": {"cell": {"a": 2.944, "c": 15.496}, "sites": [["Ti", "1a", 0, 0, 0], ["Ti", "2g", 0, 0, 0.2012], ["Ti", "2g", 0, 0, 0.4021], ["Co", "1d", 0.5, 0.5, 0.5], ["Ni", "2h", 0.5, 0.5, 0.0908], ["Ni", "2h", 0.5, 0.5, 0.3113]], "relaxed_in": "r²SCAN", "before_relaxation": {"source": "a calculated one from the Alexandria database", "space_group": "P4/mmm", "cell": {"a": 3.006, "c": 14.98}, "sites": [["Ti", "1a", 0, 0, 0], ["Ti", "2g", 0, 0, 0.2011], ["Ti", "2g", 0, 0, 0.4021], ["Co", "1d", 0.5, 0.5, 0.5], ["Ni", "2h", 0.5, 0.5, 0.1006], ["Ni", "2h", 0.5, 0.5, 0.3022]]}}, "notes_on_the_results": {"notes": ["The magnetic order is undecided, since the lowest states are too close to rank with confidence."]}, "run_times": {"relaxation_and_ground_state": ["The learned potential PET-OMat, first guess at the structure, which DFT may not use (10 atoms): 6 s on 4 vCPUs (Intel Xeon).", "r²SCAN single point, 7 runs (10 atoms): from 8 s (288 k-points, light settings) to 47 s (676 k-points, spin-polarised) on 4 vCPUs (AMD EPYC), summing to 2.6 min.", "r²SCAN single point, 6 runs (spin-polarised): from 12 s (20 atoms, 144 k-points, light settings) to 52 s (40 atoms, 72 k-points, light settings) on 16 vCPUs (AMD EPYC), summing to 3.0 min.", "r²SCAN relaxation, 3 runs (spin-polarised): from 23 s (10 atoms, 676 k-points, 5 steps) to 74 s (20 atoms, 338 k-points, 6 steps) on 16 vCPUs (AMD EPYC), summing to 2.1 min.", "r²SCAN single point, 2 runs (20 atoms, 144 k-points, spin-polarised, light settings): 29 to 36 s each on 16 vCPUs (AMD EPYC).", "r²SCAN single point with band energies (10 atoms, 676 k-points, bands at 169 k-points, spin-polarised): 24 s on 16 vCPUs (AMD EPYC).", "Together these used 1.9 vCPU-hours."]}}